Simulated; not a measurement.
{"formula": "Ba3In2O5Cl2", "space_group": "I4/mmm", "property": "Seebeck coefficient against doping and temperature", "of": {"carriers": "holes"}, "method": {"name": "Boltzmann equation at a constant relaxation time, on r²SCAN's bands with spin–orbit coupling", "program": "The DFT code and BoltzTraP2 26.3.1", "known_error": "In our only tests with gaps over 1 eV in r²SCAN, on three oxides and TiCoSb, whose gaps reach 2.2 eV, it fell short of all 14 measured coefficients, typically by a third. Our checks add no k-points between the lines that a note describes, so a value can occasionally be off by several times what they show, above all where many bands cross near an edge, as in a supercell."}, "notes": ["Each mass is that of one parabolic band with as many holes and the same conductivity or Seebeck coefficient.", "While one sign of carrier conducts, the coefficient depends on how the relaxation time changes with energy, and not on its length. The second set of values has scattering in proportion to the density of states, which in doped crystals missed measurements by more, nearly always falling short, and sometimes had the wrong sign.", "The highest power factor is sought among the dopings of 10¹⁷ to 10²¹ per cm³ that give the coefficient the carriers' own sign, and leave the Fermi level within 0.5 eV of the gap.", "Doping only moves the Fermi level in the static crystal's bands, which is crude at 10²¹ per cm³. Phonon drag and polarons are left out, and whether the crystal can be so doped or so heated isn't calculated.", "The remaining notes are on the crystal's structure and ground state.", "The gap of an oxide of Zn, Cd, In or tetravalent Sn in r²SCAN is often half the real one."], "caution": "Some of these results are doubtful; see the notes after them.", "values": {"net_doping_per_cm3": [1e+18, 1e+19, 1e+20, 1e+21], "seebeck_coefficient_microvolt_per_K": {"300 K": [562, 364, 167, 25], "600 K": [622, 424, 226, 62], "900 K": [665, 467, 270, 103]}, "seebeck_coefficient_with_scattering_by_density_of_states_microvolt_per_K": {"300 K": [556, 358, 160, 1], "600 K": [607, 409, 210, 15], "900 K": [635, 437, 237, 39]}, "seebeck_coefficient_by_axis_microvolt_per_K": {"a": {"300 K": [562, 364, 167, 25], "600 K": [622, 424, 226, 62], "900 K": [665, 467, 270, 103]}, "c": {"300 K": [null, null, null, null], "600 K": [null, null, null, null], "900 K": [null, null, null, null]}}, "conductivity_over_relaxation_time_1e18_per_ohm_m_s": {"300 K": [0.033, 0.33, 3.3, 25], "600 K": [0.031, 0.31, 3.0, 23], "900 K": [0.028, 0.28, 2.7, 22]}, "conductivity_over_relaxation_time_by_axis_1e18_per_ohm_m_s": {"a": {"300 K": [0.05, 0.5, 4.9, 37], "600 K": [0.046, 0.46, 4.5, 35], "900 K": [0.042, 0.42, 4.1, 32]}, "c": {"300 K": [null, null, null, null], "600 K": [null, null, null, null], "900 K": [null, null, null, null]}}, "fermi_level_below_the_valence_band_top_eV": {"300 K": [-0.12, -0.06, 0.02, 0.23], "600 K": [-0.27, -0.15, -0.02, 0.22], "900 K": [-0.45, -0.27, -0.08, 0.19]}, "conductivity_mass_in_electron_masses": {"300 K": [0.85, 0.85, 0.87, 1.1], "600 K": [0.92, 0.92, 0.93, 1.2], "900 K": [1.0, 1.0, 1.0, 1.3]}, "seebeck_mass_in_electron_masses": {"300 K": [1.7, 1.7, 1.5, 0.83], "600 K": [1.4, 1.4, 1.3, 1.1], "900 K": [1.3, 1.3, 1.2, 1.2]}, "highest_power_factor_over_relaxation_time_1e10_W_per_m_K2_s": {"300 K": 9.1, "600 K": 17, "900 K": 25}, "doping_at_that_power_factor_per_cm3": {"300 K": 1e+20, "600 K": 2e+20, "900 K": 4e+20}, "seebeck_coefficient_at_that_power_factor_microvolt_per_K": {"300 K": 170, "600 K": 172, "900 K": 164}, "gap_of_these_bands_eV": 2.18}, "structure": {"cell": {"a": 4.254, "c": 25.125}, "sites": [["Ba", "2a", 0, 0, 0], ["Ba", "4e", 0, 0, 0.1605], ["In", "4e", 0, 0, 0.4177], ["O", "2b", 0, 0, 0.5], ["O", "8g", 0, 0.5, 0.0933], ["Cl", "4e", 0, 0, 0.2952]], "relaxed_in": "r²SCAN", "starting_structure": "a measured one from the Crystallography Open Database"}, "ground_state": {"method": "r²SCAN", "program": "dft", "energy_above_hull_meV_per_atom": 0, "magnetic_order": "none"}, "notes_on_the_results": {"notes": ["The bands have a gap of 2.18 eV, against a gap of 2.18 eV without spin–orbit coupling.", "The sums count the calculated bands' states within 1.2 eV of the band edges, with BoltzTraP2's limit on the Fermi function's argument (fd._FD_XMAX) set to 60. For the second set, our script finds the mean squared velocity at each energy in bins of 0.005 meV, on up to eight randomly shifted k-meshes.", "BoltzTraP2 interpolated the bands from 216 k-points that symmetry leaves distinct, and misses further points near the edges by about 1 meV. The crystal's lattice planes lie up to 12.6 Å apart, so each k-point near a band edge was put on a line of 12 across the zone, at right angles to those planes. As a check, the sums were repeated with lines of half as many, and with a Fourier series that is smoother from one line to the next, each time with other random shifts. That changes the given tables of Seebeck coefficients and conductivities by 3% or less, with a coefficient's size taken as at least 86 μV/K and at most 500. Any that it changes by over 5%, or doesn't give, is null, as is an axis's coefficient wherever its conductivity is. So is any mass or power factor that rests on one, or itself changes by over 10%, or whose best doping isn't settled.", "The values without an axis are for grains of all orientations side by side. It can conduct under 5% as well along c as it does at best, so the coefficient there is of little use."]}, "run_times": {"this_property": ["r²SCAN+SOC single point with band energies, 3 runs (12 atoms, 49 k-points): from 8 s (bands at 19 k-points) to 21 s (bands at 80 k-points) on 16 vCPUs (Intel Xeon), summing to 42 s.", "r²SCAN+SOC single point with band energies (12 atoms, 49 k-points, bands at 133 k-points): 2.2 min on 4 vCPUs (Intel Xeon).", "BoltzTraP2, band interpolation and Boltzmann transport, 3 runs (12 atoms, 9 bands): from 15 s (135 irreducible k-points) to 25 s (216 irreducible k-points) on 4 vCPUs (AMD EPYC), summing to 58 s.", "Together these used 24 vCPU-minutes."]}}